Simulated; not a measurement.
{"formula": "HfCoB4", "space_group": "Pbam", "property": "Bader charges", "method": {"name": "r²SCAN, with Bader's analysis of the density", "program": "our DFT code", "known_error": "In our tests on over 100 crystals, our DFT code's and VASP's mean charges of an element differed by 0.01 e in the median, and by about 0.3 e at most, in perchlorates, where our DFT code's match a calculation with all the electrons."}, "notes": ["Sites are numbered by element in the order of the structure's list, and are given only where an element's atoms differ by 0.05 e or more.", "A Bader charge is not an oxidation state: in a salt it's usually smaller, and in an alloy it also counts how the atoms share the space.", "Our own script averages the atoms' charges, and gives any maximum of the density on a bond between two like atoms of a non-metal or metalloid to those atoms.", "Electrons between the atoms, as in an electride, count as an atom's unless the density has a maximum there.", "The values leave out spin–orbit coupling.", "The remaining notes are on the crystal's structure and ground state.", "r²SCAN puts the magnetic metals Cr, Fe and Co too low in energy beside many of their compounds, so one that has been made can seem unstable, most of all where that element is among its competing phases."], "structure": {"cell": {"a": 5.747, "b": 11.158, "c": 3.201}, "sites": [["Hf", "4g", 0.1287, 0.151, 0], ["Co", "4g", 0.1375, 0.4105, 0], ["B", "4h", 0.0227, 0.6934, 0.5], ["B", "4h", 0.1142, 0.5475, 0.5], ["B", "4h", 0.1329, 0.9671, 0.5], ["B", "4h", 0.2101, 0.8129, 0.5]], "relaxed_in": "r²SCAN", "starting_structure": "a calculated one from the Open Quantum Materials Database"}, "values": {"mean_charges_e": {"Hf": 1.94, "Co": 0.25, "B": -0.55}, "charges_of_unlike_sites_e": {"B1": -0.54, "B2": -0.59, "B3": -0.5, "B4": -0.56}, "mean_basin_volumes_Å3": {"Hf": 11.1, "Co": 9.1, "B": 7.8}}, "ground_state": {"method": "r²SCAN", "program": "our DFT code", "energy_above_hull_meV_per_atom": 20, "magnetic_order": "none"}, "run_times": {"this_property": ["Our DFT code, r²SCAN single point with Bader charges (24 atoms, 396 k-points): 37 s on 16 vCPUs (Intel Xeon)."]}}